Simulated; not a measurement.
{"formula": "Tl3BiPu2S6", "space_group": "C2/m", "property": "effective masses", "method": {"name": "r²SCAN+rVV10 without spin–orbit coupling or phonons, as the bare bands' conductivity masses, averaged over each edge's carriers at 300 K", "program": "The DFT code and BoltzTraP2 26.3.1"}, "notes": ["A carrier's mass is the harmonic mean over directions.", "The distance to the next band is the least at one k-point, among the states within 0.1 eV of the edge.", "The moments are held in their order, which a real crystal may have lost at 300 K. Another order, even of nearly the same energy, can halve or double a heavy mass.", "In reality an actinide's 5f bands are much changed by spin–orbit coupling and by correlation, which are left out, so the figures for any edge that is made of them are only a rough guide.", "The remaining notes are on the crystal's structure and ground state.", "A partly filled 5f shell has several states in r²SCAN, and a calculation can end in one that is up to 0.1 eV per atom above the lowest, with another gap and another ranking of the magnetic orders.", "r²SCAN puts the filled 5f levels of plutonium too high and the empty ones too low, so the real gap may be much wider than r²SCAN's.", "The ground state's two gaps alone don't show whether spin–orbit coupling has inverted the bands.", "With spin–orbit coupling a gap in r²SCAN+rVV10 is usually too narrow, unless the bands are inverted, so it needn't be nearer the real one than the gap without.", "r²SCAN+rVV10 can choose the wrong magnetic order, or give one to a crystal that really has none."], "caution": "Some of these results are doubtful; see the notes after them.", "structure": {"cell": {"a": 7.077, "b": 12.419, "c": 7.733, "beta": 108.12}, "sites": [["Tl", "2a", 0, 0, 0], ["Tl", "4g", 0, 0.3329, 0], ["Bi", "2d", 0, 0.5, 0.5], ["Pu", "4h", 0, 0.1665, 0.5], ["S", "4i", 0.2306, 0, 0.7057], ["S", "8j", 0.2367, 0.3323, 0.7046]], "relaxed_in": "r²SCAN+rVV10", "starting_structure": "a calculated one from the Alexandria database"}, "values": {"electron_mass_mₑ": 9.1, "electron_masses_by_direction_mₑ": {"at 3° from a": 4.1, "at 3° from the normal to the ab plane": 22, "along b": 27}, "electron_density_of_states_mass_mₑ": 7.3, "effective_density_of_conduction_states_at_300_K_per_cm3": 4.9e+20, "distance_to_the_next_conduction_band_of_its_spin_eV": 0.03, "hole_mass_mₑ": 19, "hole_masses_by_direction_mₑ": {"at 5° from the normal to the bc plane": 9.8, "along b": 34, "at 5° from c": 40}, "hole_density_of_states_mass_mₑ": 9.8, "effective_density_of_valence_states_at_300_K_per_cm3": 7.7e+20, "distance_to_the_next_valence_band_of_its_spin_eV": 0.0}, "ground_state": {"method": "r²SCAN+rVV10", "program": "dft", "energy_above_hull_meV_per_atom": 0, "magnetic_order": "antiferromagnetic"}, "notes_on_the_results": {"notes": ["Spin–orbit coupling, which is left out, takes much of r²SCAN+rVV10's gap, so the real masses may be far from these, and even several times lighter.", "The gap of these bands, 0.77 eV, is well under HSE06's, 1.83, so their edges may be other states than the real ones, or have other shapes.", "The magnetic cell is twice as large as the crystal's primitive cell. That folds the bands, so the next band can be the same one, brought from another wavevector.", "A check of the slopes at some points suggests that the interpolation makes the holes about 10% too heavy.", "The remaining notes are on the crystal's structure and ground state.", "The ground state's moments on plutonium are the spins alone, without the orbital moments that spin–orbit coupling brings. The real moments on plutonium, and their order, may be quite different, or they may vanish."], "on_the_method": {"known_error": "We have no test on magnets or on bands as narrow as its electrons' and holes', whose masses depend strongly on the functional, and whose real carriers often hop as small polarons."}}, "run_times": {"this_property": ["r²SCAN+rVV10 single point with band energies, 5 runs (24 atoms, 80 k-points, spin-polarised): from 66 s (bands at 30 k-points) to 6.2 min (bands at 320 k-points) on 16 vCPUs, summing to 21 min.", "BoltzTraP2, band interpolation and Boltzmann transport (24 atoms, 20 bands, 457 irreducible k-points): 6 s on 4 vCPUs (AMD EPYC).", "Together these used 5.7 vCPU-hours."]}}